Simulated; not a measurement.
{"formula": "Y3RhIn3Sn2", "space_group": "P-62m", "property": "optical response and colour of a metal", "method": {"name": "r²SCAN", "program": "dft", "known_error": "In our tests on 21 metals, its reflectance near 633 nm missed the measured one by 4 percentage points in the median, but by 19 to 28 in copper, TiN and AuAl₂, and in an earlier test by 38 in VN."}, "notes": ["The spectrum is that of independent particles, without local fields or spin–orbit coupling. The free electrons' damping isn't calculated, but taken as 0.1 eV. The transitions between bands are smeared by 0.1 eV, and their lifetimes, which would smooth peaks and dips, are left out.", "A reflectance is a flat surface's at normal incidence, and the colour is that of its mirror reflection in daylight. They and ε are means over polarisations. The film is free-standing and has that mean ε, and the sunlight is AM1.5G. The sphere is far smaller than the wavelength, and a value for a range is a mean over photon energy. The dip is the lowest clear local minimum from 390 to 750 nm, and its place is only rough.", "The lowest plasmon is taken as the first energy at which ε₁ rises through zero with an ε₂ under 2, or under 5 if that zero is sharp. The strongest peak of energy loss can lie far higher. Over 8 eV ε₁ often grazes zero, so the plasmon can be many eV wide, and another zero could have counted. Its energy hasn't been tested against measurement."], "values": {"unscreened_plasma_energy_of_free_electrons_eV": 2.87, "polarisation_of_plasmon_and_onset": "none, as they are those of the mean ε", "lowest_plasmon_eV": 13.31, "interband_onset_eV": null, "reflectance_percent": {"450 nm": 47, "550 nm": 52, "633 nm": 50, "650 nm": 51}, "permittivity_at_633_nm": {"ε1": 11, "ε2": 19}, "dip_in_reflectance": {"wavelength_nm": 440, "reflectance_percent": 47}, "interband_ε2": {"0.5 eV": 15, "0.75 eV": 8.6, "1 eV": 15, "1.25 eV": 18, "1.5 eV": 29, "2 eV": 19, "3 eV": 20, "5 eV": 8.0}, "colour_CIELAB": {"L*": 77, "a*": -4, "b*": 1, "C*": 4}, "sunlight_absorbed_by_an_opaque_piece_percent": 49, "daylight_through_a_10_nm_film_percent": 19, "width_of_hyperbolic_range_eV": 0.0, "absorption_of_a_small_sphere_in_water_um2_per_um3": {"400 to 700 nm": 11, "700 to 1350 nm": 3.5}, "mean_interband_ε2_from_800_to_2500_nm": 16}, "structure": {"cell": {"a": 7.525, "c": 4.407}, "sites": [["Y", "3f", 0.3914, 0, 0], ["Rh", "1a", 0, 0, 0], ["In", "3g", 0.766, 0, 0.5], ["Sn", "2d", "1/3", "2/3", 0.5]], "relaxed_in": "r²SCAN", "starting_structure": "a calculated one from the Alexandria database"}, "ground_state": {"method": "r²SCAN", "program": "dft", "energy_above_hull_meV_per_atom": 0, "magnetic_order": "none"}, "notes_on_the_results": {"notes": ["The free electrons' plasma energy is 2.87 eV (2.8 across c and 2.9 along c). The mean ε₁ first rises through zero at 0.63 eV, but with an ε₂ of 12 that is too damped to count as a plasmon. The lowest zero that is sharp, or has little loss, is the plasmon at 13.31 eV.", "Up to 8 eV, the mean ε₂ of the transitions between bands has local peaks of 29 at 1.5 eV and 26 at 2.4 eV. It is already over 1 at 0.3 eV, the lowest energy that is looked at, so no onset is given. A clear window, in which it stays under 1 just above the plasmon, is looked for only where the plasmon lies under 5 eV.", "At 633 nm, by axis, ε is 17 + 22i across c and −0.78 + 14i along c.", "Between 0.5 and 5 eV, a small sphere of it in water absorbs with its most prominent peak at 0.60 eV, where its cross-section for each volume is 5.9 μm² per μm³ and ε is −2.0 + 6.1i for the polarisation that absorbs most. By 5 eV that cross-section has risen further, to 67. The sphere's plasmon needs ε₁ near −3.5 and a small ε₂.", "From 3.07 eV to 3.52 eV, ε₁ is negative for one polarisation and positive for another, and that is the widest of several such stretches. But to count as hyperbolic it has to be larger in size than ε₂ in both, and no such range is 0.05 eV wide. Within that stretch it comes nearest at 3.37 eV, where ε is −4.2 + 20i across c and 4.1 + 20i along c."]}, "run_times": {"this_property": ["r²SCAN single point with independent-particle optics (9 atoms, 360 k-points, 142 bands, k·p interpolation between the k-points): 1.8 min on 4 vCPUs (AMD EPYC)."]}}